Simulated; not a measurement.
{"formula": "CuFeI2Cl2", "space_group": "C2", "property": "relaxed structure and formation energy", "method": {"name": "r²SCAN+U+rVV10 (U = 2.5 eV on Fe)", "program": "dft", "known_error": "On oxides and halides with a U in our tests, it missed measured formation enthalpies by 0.03 eV per atom and volumes by 2% on average. Its competing phases and elements may have used any of our builds. Put on one zero, their energies agreed within 0.13 meV per atom in nine of ten, but about one magnetic run in fifty ended in another state."}, "notes": ["A learned potential took the relaxation's first steps, and DFT finished it. No distortion of lower symmetry was looked for, except any that an order of spins or orbitals brings, so the crystal may be unstable against one.", "The values with spin–orbit coupling rest on a further run, with no atom moved and the spins started along c. All the others leave it out.", "The hull is built from a list of measured and predicted phases of these elements, in the same method. Most of those were relaxed by a learned potential and then loosely by DFT, which in a few left the potential's cell as it was.", "The energies of the metals with a U, and of O₂, F₂ and Cl₂, each have a shift that is fitted to measured formation enthalpies.", "The formation energy is relative to fcc Cu, Fe's fitted energy, solid I₂ and Cl₂'s fitted energy.", "Our list of phases has no other structure of this formula, so none was compared.", "r²SCAN binds monovalent Cu in halides too weakly against divalent Cu and the metal, by 0.3 to 0.5 eV for each Cu atom in our tests against measurement. So it makes the real CuCl, CuBr and CuI unstable, and halides with less Cu too stable.", "Its gap is called direct or indirect in the zone of the magnetic cell, which is twice as large as the crystal's primitive cell and folds its bands.", "In our tests on five chlorides and bromides, the gap in r²SCAN with a U was up to 1.5 eV too narrow.", "r²SCAN+U+rVV10 can choose the wrong magnetic order, or give one to a crystal that really has none."], "values": {"formation_energy_eV_per_atom": -0.558, "energy_above_hull_meV_per_atom": 135, "band_gap_eV": 0.83, "gap_is_direct": false, "least_direct_gap_eV": 0.88, "density_g_per_cm3": 4.06, "volume_Å3_per_atom": 30.24, "magnetic_order": "antiferromagnetic", "kind_of_order_is_decided_in_this_method": true, "net_moment_μB_per_formula_unit": 0.0, "formation_energy_with_spin_orbit_eV_per_atom": -0.552, "band_gap_with_spin_orbit_eV": 0.75, "dimensions_of_bonding": 3, "is_polar": true, "nearest_neighbours_Å": {"Fe–Cl": 2.24, "Cu–Cl": 2.3, "Fe–I": 2.56}, "neighbours": {"Cu": "2 Cl at 2.30 Å (116° apart) and 2 I at 2.57 Å [CuCl₂I₂ tetrahedron, angles 104 to 116°]", "Fe": "2 Cl at 2.24 Å (117° apart) and 2 I at 2.56 Å [FeCl₂I₂ tetrahedron, angles 106 to 117°]", "I": "1 Fe at 2.56 Å and 1 Cu at 2.57 Å (Fe–I–Cu 108°)", "Cl": "1 Fe at 2.24 Å and 1 Cu at 2.30 Å (Fe–Cl–Cu 111°)"}, "shortest_distances_of_other_pairs_Å": {"Cu–Fe": 3.74}, "lowest_mixture_of_other_formulas": [{"formula": "FeCl2", "space_group": "C2/m", "share_of_atoms": 0.5, "formation_energy_eV_per_atom": -1.217, "structure_is_from": "the Materials Project"}, {"formula": "Cu3I4", "space_group": "P-43m", "share_of_atoms": 0.389, "formation_energy_eV_per_atom": -0.217, "structure_is_from": "OQMD"}, {"formula": "I2", "share_of_atoms": 0.111}], "energy_above_that_mixture_meV_per_atom": 135}, "structure": {"cell": {"a": 8.336, "b": 10.579, "c": 5.733, "beta": 134.14}, "sites": [["Cu", "2a", 0, 0, 0], ["Fe", "2b", 0, 0.2263, 0.5], ["I", "4c", 0.2479, 0.366, 1.0093], ["Cl", "4c", 0.2161, 0.1152, 0.4748]], "relaxed_in": "r²SCAN+U+rVV10 (U = 2.5 eV on Fe)", "before_relaxation": {"source": "a calculated one from the Open Quantum Materials Database", "space_group": "C2", "cell": {"a": 8.586, "b": 10.826, "c": 5.927, "beta": 133.43}, "sites": [["Cu", "2a", 0, 0, 0], ["Fe", "2b", 0, 0.226, 0.5], ["I", "4c", 0.245, 0.3628, 0.9835], ["Cl", "4c", 0.195, 0.1136, 0.4529]]}}, "notes_on_the_results": {"notes": ["Through its 2 I and 2 Cl, Cu shares corners with 4 Fe. Through its 2 I and 2 Cl, Fe shares corners with 4 Cu.", "Occupations of the d shells' natural orbitals, out of 1 for each spin, with U = 2.5 eV on Fe: Fe, majority 1.00 × 5 and minority 0.37, 0.29, 0.22, 0.13, 0.11."]}, "run_times": {"relaxation_and_ground_state": ["The learned potential PET-OMat, first guess at the structure, which DFT may not use (6 atoms): 10 s on 4 vCPUs (Intel Xeon).", "r²SCAN+U+rVV10 single point, 11 runs: from 13 s (6 atoms, 72 k-points, light settings) to 35 s (12 atoms, 36 k-points, spin-polarised, light settings) on 4 vCPUs (Intel Xeon), summing to 4.7 min.", "r²SCAN+U+rVV10 single point, 6 runs (spin-polarised): from 14 s (12 atoms, 40 k-points, light settings) to 30 s (6 atoms, 256 k-points) on 16 vCPUs, summing to 2.3 min.", "r²SCAN+U+rVV10 relaxation (6 atoms, 5×5×5 k-mesh, spin-polarised, 6 steps): 25 s on 16 vCPUs (Intel Xeon).", "r²SCAN+U+rVV10 single point with band energies, 4 runs (12 atoms, spin-polarised): from 18 s (40 k-points, bands at 15 k-points) to 99 s (126 k-points, bands at 227 k-points) on 16 vCPUs, summing to 3.8 min.", "r²SCAN+U+rVV10+SOC single point with band energies (12 atoms, 40 k-points, bands at 15 k-points): 27 s on 16 vCPUs (AMD EPYC).", "Together these used 2.2 vCPU-hours."]}}